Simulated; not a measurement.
{"formula": "Cd2BeO3", "space_group": "Cmc2_1", "property": "point defect", "of": {"defect": "interstitial H"}, "method": {"name": "r²SCAN supercell at one k-point, searched from several starting structures in PBEsol, corrected for its size, and set against HSE06's band edges", "program": "VASP 6.6.1, with our DFT code for the band edges and the permittivity, and pydefect 0.10.1 for the correction", "known_error": "Hydrogen's levels were 0.07 eV from measured ones on average in eight semiconductors; formation energies were 0.5 eV off for Schottky and Frenkel pairs, nearly all in halides, and a like calculation of neutral oxygen vacancies was 0.8 eV off."}, "notes": ["Charges from +1 to −1 were calculated, in a supercell of 72 atoms whose images lie 9.9 Å apart. There, at one mean-value k-point, away from Γ, VASP relaxed twelve defect structures with PBEsol, and then, with r²SCAN, the best at each charge that the defect held. A relaxation stops, often at its first step in the second functional, once it is predicted to gain under 4 meV more in the first or 8 meV in the second, and that gain is counted. One that runs out of steps may have up to 50 meV left. The size correction (after Kumagai and Oba) uses a static permittivity of 9.6 to 14.1 by axis.", "Only its likeliest places were calculated, so a lower one may have been missed. Only the nearest neighbours are listed, so longer bonds may be left out.", "The remaining notes are on the crystal's structure and ground state.", "The gap of an oxide of Zn, Cd, In or tetravalent Sn in r²SCAN is often half the real one."], "caution": "Some of these results are doubtful; see the notes after them.", "structure": {"cell": {"a": 10.066, "b": 5.78, "c": 4.972}, "sites": [["Cd", "8b", 0.1554, 0.186, 0], ["Be", "4a", 0, 0.3484, 0.4795], ["O", "4a", 0, 0.4127, 0.1562], ["O", "8b", 0.1367, 0.1936, 0.5453]], "relaxed_in": "r²SCAN", "starting_structure": "a calculated one from the Alexandria database"}, "values": {"host_band_gap_eV": 2.15, "stable_charges": [1, 0], "transition_levels": [{"charges": "+1/0", "above_valence_band_eV": 2.12, "below_conduction_band_eV": 0.03, "kind": "shallow donor"}], "formation_energy_with_fermi_level_at_valence_band_top_eV": {"+1": -1.15, "0": 0.97}, "formation_energy_with_fermi_level_in_mid_gap_eV": -0.07, "growth_for_these_energies": {"favours_the_defect": "most", "chemical_potentials_from_elements_at_0_K_eV": {"H": -0.71}, "in_equilibrium_with": ["H₂ gas at 1000 K and 1 bar"]}}, "ground_state": {"method": "r²SCAN", "program": "our DFT code", "energy_above_hull_meV_per_atom": 82, "magnetic_order": "none"}, "notes_on_the_results": {"notes": ["Aligned by the mean electrostatic potential, HSE06's valence-band top lies 0.73 eV below r²SCAN's, and its conduction-band bottom 0.23 eV above r²SCAN's, whose gap is 1.19 eV with the supercell's settings. Unless it is said below, a deep level stays put while those edges move, so its depth changes by that edge's shift.", "The level (+1/0) is shallow: no deeper state of its electron was found by a search that began in PBEsol, and a hydrogen-like model with a calculated band mass of 0.26 free-electron masses binds it by roughly 0.03 eV.", "At a charge of +1, it has 1 O at 0.98 Å.", "With the Fermi level at the valence-band top, the formation energy is 4.94 eV at a charge of −1. By these runs that charge is never stable, and in a larger cell the defect may not keep it.", "H₂ is taken as no richer than at 1000 K and 1 bar, and all else is at 0 K. Steam and hydrogen's other gaseous compounds are counted only as solids at 0 K, so in a crystal that hydrogen reduces easily the true formation energy is higher. With the Fermi level less than 1.15 eV above the valence-band top its energy is below zero, so it would form until it had pushed the Fermi level back."]}, "run_times": {"this_property": ["Our DFT code, r²SCAN single point (12 atoms, 72 k-points): 12 s on 4 vCPUs (Intel Xeon Platinum 8259CL).", "Our DFT code, HSE06 single point with band energies (12 atoms, 150 k-points, bands at 3 k-points): 47 s on 16 vCPUs (AMD EPYC).", "Our DFT code, r²SCAN single point with band energies (12 atoms, 150 k-points, bands at 4 k-points): 7 s on 4 vCPUs (AMD EPYC 9R45).", "Our DFT code, r²SCAN DFPT Γ-point phonons, permittivity and Born charges with their ground state (12 atoms, 160 k-points, further k-points of its own for the field's response): 1.7 min on 16 vCPUs (AMD EPYC).", "pydefect, finite-size charge corrections, 12 runs: 2 to 5 s each on 4 vCPUs (Intel Xeon), summing to 40 s.", "Its runs, timed or not, include those on the perfect crystal, and any on an element, but not those behind its hull of competing phases."]}}